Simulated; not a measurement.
{"formula": "AlNb0.65Ta0.35O4", "space_group": "C2/m", "property": "random alloy", "of": {"alloy": "AlNb1-xTaxO4", "x": 0.35}, "method": {"name": "r²SCAN on a special quasirandom cell of 120 atoms, at 0 K and without the entropy of mixing; the gap is HSE06's without spin–orbit coupling, self-consistent on one k-point, plus what a dense mesh adds in the end members, and with degenerate band edges averaged", "program": "The DFT code, and icet 4.0 for the arrangement", "known_error": "In our tests on 35 oxides of early transition metals to which it gave over 4 eV, HSE06's gap was always wider than the measured one, mostly an edge of absorption, by 1.0 eV on average; in 15 alloys, mostly of tetrahedral semiconductors, its bowing was 0.2 eV off on average."}, "notes": ["A point with no name holds a band edge of an end member, and in the alloy may lie on a valley's slope.", "In our tests two codes' mixing energies differed by up to 1.3 meV per atom, which here would be 0.03 eV in the interaction parameter.", "The formation energy is relative to fcc Al, bcc Nb, bcc Ta and O₂ molecules.", "Our list of phases has no other structure of this formula, so none was compared.", "Coordinates of k are in the reciprocal axes of the conventional cell."], "values": {"band_gap_eV": 5.22, "band_gap_with_spin_orbit_eV": 5.22, "gap_type": "indirect", "valence_top_at": "near k = (0.99, 0.42, −0.49)", "conduction_bottom_at": "zone-boundary point k = (0, 0, 0.5)", "least_direct_gap_eV": 5.5, "gaps_to_the_conduction_edge_at_other_points_eV": {"near k = (0.45, 0, 0.31)": 5.24, "near k = (0.83, 0, −0.17)": 5.32, "near k = (0.03, 0.43, 0.48)": 5.53, "near k = (0.11, 0.42, −0.3)": 5.56}, "bowing_at_this_x_eV": 0.59, "end_members_gaps_in_this_structure_eV": {"AlNbO4": 5.12, "AlTaO4": 5.78}, "mixing_energy_meV_per_atom": 0.3, "interaction_parameter_eV_per_shared_site": 0.007, "formation_energy_eV_per_atom": -3.129, "density_g_per_cm3": 5.06, "volume_Å3_per_atom": 11.75, "volume_above_vegards_law_percent": 0.0}, "structure": {"cell": {"a": 12.133, "b": 3.771, "c": 6.473, "beta": 107.74}, "sites": [["Al", "4i", 0.2017, 0, 0.3225], [{"Nb": 0.65, "Ta": 0.35}, "4i", 0.1051, 0, 0.7356], ["O", "4i", 0.0573, 0, 0.3632], ["O", "4i", 0.141, 0, 0.0263], ["O", "4i", 0.2628, 0, 0.6419], ["O", "4i", 0.3579, 0, 0.2968]], "relaxed_in": "r²SCAN", "starting_structure": "one between the relaxed AlNbO4 and AlTaO4, both begun in the structure of AlNbO4, which is a calculated one from the Materials Project"}, "ground_state": {"method": "r²SCAN", "program": "dft", "energy_above_hull_meV_per_atom": 3}, "notes_on_the_results": {"notes": ["The structure is the supercell's average, in AlNbO4's symmetry, and the atoms lie up to 0.02 Å from its sites. A learned potential took the relaxation's first steps, and DFT finished it."]}, "run_times": {"this_property": ["r²SCAN single point, 6 runs (12 atoms): from 6 s (72 k-points, spin-polarised) to 15 s (288 k-points) on 4 vCPUs (AMD EPYC), summing to 55 s.", "r²SCAN relaxation, 2 runs (12 atoms, 72 k-points, 6 steps): 5 to 11 s each on 4 vCPUs (AMD EPYC).", "r²SCAN relaxation (120 atoms, 2×2×2 k-mesh, 5 steps): 67 s on 16 vCPUs (AMD EPYC).", "r²SCAN single point with band energies, 3 runs: from 5 s (12 atoms, 72 k-points, bands at 142 k-points) to 47 s (120 atoms, 1 k-point, bands at 9 k-points) on 16 vCPUs (AMD EPYC), summing to 59 s.", "r²SCAN single point with band energies, 6 runs (12 atoms): from 5 s (72 k-points, bands at 15 k-points) to 10 s (72 k-points, bands at 53 k-points) on 4 vCPUs (AMD EPYC), summing to 39 s.", "The learned potential PET-MAD, first guess at the structure, which DFT may not use (12 atoms): 12 s on 4 vCPUs (AMD EPYC).", "The learned potential PET-MAD, relaxations of the shaken end members, with the choice of their supercell (120 atoms): 70 s on 4 vCPUs (AMD EPYC).", "HSE06 single point with band energies, 4 runs (12 atoms, bands at 6 k-points): from 12 s (36 k-points) to 23 s (10 k-points) on 16 vCPUs (AMD EPYC), summing to 63 s.", "icet and the learned potential PET-MAD, search for a special quasirandom structure, and its relaxation to start DFT from (120 atoms): 48 s on 4 vCPUs (AMD EPYC).", "r²SCAN+SOC single point with band energies, 2 runs (12 atoms, 10 k-points, bands at 6 k-points): 8 s each on 4 vCPUs (AMD EPYC).", "HSE06 single point with unfolded bands (120 atoms, 1 k-point, bands at 6 k-points): 29 min on 16 vCPUs (AMD EPYC).", "Together these used 8.8 vCPU-hours.", "Its runs, timed or not, include those on its pure end members."]}}